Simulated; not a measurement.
{"subject": "4H-SiC with O on 1.56% of the Si sites (7.6×10²⁰ cm⁻³)", "series": ["Dopants on 1.56% of the Si sites of 4H-SiC (7.6×10²⁰ cm⁻³)", "O on Si in 4H-SiC"], "host": {"name": "4H-SiC", "space_group": "P6_3mc", "conventional_vectors_ang": {"a": [1.539, -2.665, 0.0], "b": [-3.078, 0.0, 0.0], "c": [0.0, 0.0, -10.077]}, "about": "Its lattice was relaxed beforehand in our DFT code, with r²SCAN.", "conduction_edge_at": "M", "valence_edge_at": "Γ"}, "cell": {"about": "One neutral dopant in a periodic cell with the undoped lattice, so the dopants form an ordered array, all of them substitutional, with no pairs, clusters or compensating defects. It doesn't show whether so much can be dissolved, or how much of it would be active in a real sample. In particular, one neutral dopant can't form a negative DX centre by taking another's electron.", "formula": "Si63C64O", "nearest_dopants_apart_ang": 10.1, "vectors_ang": [[0.0, 0.0, 10.077], [12.311, 0.0, 0.0], [-6.156, 10.662, 0.0]]}, "structure": {"method": "r²SCAN in VASP 6.6.1 (our patched build), on a k-mesh of 3×3×3, through Γ, with our own optimiser. PBEsol first relaxed 12 starts with no symmetry in a cell of 72 atoms: the dopant on each of the 2 distinct sites, and on the best one or two, with its neighbours moved out or in, with a bond broken in either of two ways, and shaken. r²SCAN then relaxed the lowest few there, each with the symmetry that it nearly had, and the best once more with no symmetry and a bond stretched. The lowest, and up to three others that might be lower at this concentration, were then relaxed in this cell. A form with less symmetry is taken only if it's lower by about 0.03 eV. In r²SCAN, a dopant whose valence differs from the replaced atom's began with a moment, and unless one is given lost it, or was lower without it. A hybrid's own relaxation, which wasn't run, might trap a carrier that this leaves free.", "known_error": "The search can miss a lower form for a dopant with two or more spare electrons. ", "site": "Si 2b, beside 4 C (hexagonal)", "point_group": "m", "keeps_the_site's_symmetry": false, "dopant's_move_ang": 0.47, "bonds_ang": ["C 1.550", "C 1.553", "C 2.459", "C 2.459"], "moment_bohr_magnetons": 2.0, "the_replaced_atom's_bonds_ang": ["C 1.886", "C 1.886", "C 1.886", "C 1.895"], "atoms_near_the_dopant_ang": ["O 0.000 0.000 0.000", "C 1.182 0.683 -0.734", "C -0.204 -0.118 1.535", "C -2.091 0.819 -1.001", "C -0.336 -2.220 -1.001", "Si 1.278 0.738 2.282", "Si 2.765 -0.209 -0.228", "Si 1.202 2.499 -0.228", "Si -1.834 0.721 2.176", "Si -0.293 -1.949 2.176", "Si 1.148 0.663 -2.715", "Si -1.878 2.495 -0.284", "Si 1.222 -2.874 -0.284", "C 2.783 -0.190 1.655", "C 1.227 2.506 1.655", "Si -3.428 -0.200 -0.282", "Si -1.888 -2.869 -0.282", "Si -1.888 0.696 -2.819", "Si -0.342 -1.983 -2.819", "C -0.330 3.366 -0.897", "C 2.750 -1.968 -0.897", "C -1.859 2.498 1.605", "C 1.234 -2.859 1.605", "C -3.387 -0.186 1.608", "C -1.855 -2.840 1.608", "C 1.199 -1.086 -3.405", "C -0.341 1.581 -3.405", "C -3.414 -1.971 -0.914", "C -1.871 -1.080 -3.440", "Si -0.324 3.376 2.258", "Si 2.762 -1.969 2.258"], "other_forms": [{"energy_over_it_eV": 0.01, "site": "Si 2a, beside 4 C (quasi-cubic)", "point_group": "m", "keeps_the_site's_symmetry": false, "dopant's_move_ang": 0.46, "bonds_ang": ["C 1.546", "C 1.550", "C 2.462", "C 2.462"], "moment_bohr_magnetons": 2.0}, {"energy_over_it_eV": 0.48, "site": "Si 2b, beside 4 C (hexagonal)", "point_group": "3m", "keeps_the_site's_symmetry": true, "dopant's_move_ang": 0.33, "bonds_ang": ["C 1.516", "C 2.161", "C 2.161", "C 2.161"]}], "notes": ["Another site or form lies close, and the other methods might prefer it."]}, "lattice_strain": {"method": "r²SCAN in VASP 6.6.1 (our patched build): the doped cell's stress, less the undoped cell's and corrected for the plane waves' cutoff and the forces left on its atoms, over the host's stiffness. This is the strain that would free the cell, to first order, averaged over the dopant's orientations. It includes the free carriers' own effect. The bands below are at the undoped lattice, and the gap's further change is the undoped host's under this strain, in r²SCAN.", "known_error": "Against measured lattices, for 17 dopants in Si, Ge, diamond, GaAs, GaSb and two oxides, the median error in the strain over the dopants' density was 0.25 Å³, or 9%, with every sign right, which passed our check. In those oxides, Nb's in SrTiO₃ was 1% too large, and Sn's in In₂O₃ 37% too small. It has no layered host.", "mean_linear_strain_percent": 0.033, "by_axis_percent": {"across c": 0.116, "along c": -0.133}, "linear_strain_over_the_dopants'_density_ang3": 0.44, "gap's_further_change_eV": 0.015}, "bands": {"method": "Each method is a self-consistent run in VASP 6.6.1 (our patched build) on the structure above, with a Gaussian smearing of 0.08 eV and no spin–orbit coupling. Our own script unfolds its orbitals by projecting them on the host's Bloch states. A doped cell's band edge is where most of the weight of the host's edge state has gone, so the dopant's own states may lie in the gap beyond it. Where the dopant splits degenerate states, an edge or valley is the mean of those that fold onto one k-point of the cell. Changes are from the same cell with no dopant, and an edge's own shift is against the mean potential at the cores of the host's atoms beyond the dopant's neighbours. A share on an atom is that of the weight within all the atoms' spheres. Carriers count as free where over half of their orbital (or 35%, if that gives a whole number of them) lies on the host's few states nearest the edge, or nearly all on its nearest dozen, and the edge itself holds some. Two filled orbitals that share one such state evenly count as one. The plane waves reach 430 eV, with the PAW files C_GW, O_GW and Si_GW. The array folds host states near the conduction edge onto each other, and the dopant's self-consistent potential mixes them. The scattering potential is the root-mean-square matrix element between those that first become nearly level, about 0.00 eV from the edge and 1.18 Å⁻¹ apart, times the cell's volume. Where a second band is nearly level at the same wavevector, the mean includes the element with it too, which may be zero by symmetry. In the Born approximation the rate of scattering between them goes as its square. It isn't a mobility, and says nothing of scattering between other states. It's left out where the dopant mixes them strongly with further levels. Levels are from the doped cell's valence edge, and their ranges are over the k-points that were run. The dopant's own are the states with over a quarter of their weight on it, within the energies that were looked at.", "known_error": "Which of a dopant's carriers are bound, and its own levels, weren't checked against measurements, and one dopant in a cell can't be a mixture of charge states. Mo on 6.25% of In₂O₃'s In sites has no free electrons here in HSE06, though measured Mo-doped films have 2 to 5×10²⁰ cm⁻³. In our tests on F in ZnO and Al in Si, a cutoff of 620 eV with finer grids moved the meta-GGAs' change of gap, Fermi level and mass by at most 1%. For Al in 54 atoms of Si, a finer k-mesh moved HSE06's by 3%, 1% and under 1%. The array's shape matters. For 147 dopants in two shapes of cell, scaled to one concentration, r²SCAN's change of gap differed by a median of 0.012 eV (28% of it), and for one in ten by over 0.04 eV, or more than its own size.", "HSE06, a screened hybrid": {"k_mesh": "2×2×2, shifted off Γ", "spin": "It was started with a moment, and the array's moments are all parallel. An edge's level is the two spins' mean.", "outcome": "It gives no free carriers.", "moment_bohr_magnetons": {"cell": 2.0, "in_the_dopant's_sphere": 0.12, "in_its_neighbours'": 0.78}, "undoped_gap_eV": 3.136, "gap_change_eV": 0.015, "conduction_edge": {"shift_eV": 0.041, "weight_kept_percent": 78, "on_the_dopant_percent": 0.4, "split_in_the_minority_spin_between": [{"shift_eV": -0.009, "weight_percent": 26}, {"shift_eV": 0.074, "weight_percent": 52}], "minority_spin_over_majority_eV": 0.011}, "valence_edge": {"shift_eV": 0.026, "weight_kept_percent": 89, "on_the_dopant_percent": 3.9, "split_in_the_minority_spin_between": [{"shift_eV": 0.006, "weight_percent": 43}, {"shift_eV": 0.094, "weight_percent": 41}], "minority_spin_over_majority_eV": 0.032}, "gap_between_the_cell's_filled_and_empty_bands_at_the_k_points_run_eV": 1.578, "conduction_band_at_the_level_that_one_electron_for_each_dopant_would_reach": {"slope_over_the_undoped_band's": 0.99, "at_each_pair_of_k_points": [1.06, 0.94], "with_only_the_seven_nearest_put_down_to_the_array": 0.98, "with_the_array's_own_slowing": 1.02, "weight_kept_percent": 81, "on_the_dopant_percent": 0.9, "mostly_in_its_shell": "p", "on_the_replaced_atom_when_undoped_percent": 1.1}, "scattering_potential_for_electrons_eV_ang3": 30.0, "impurity_bands_in_the_gap": [{"spin": "majority", "mean_eV": 0.33, "range_eV": [0.23, 0.48], "filled_percent": 100, "on_the_dopant_percent": 19, "on_its_neighbours_percent": 43, "can_hold_electrons": 1}, {"spin": "minority", "mean_eV": 2.24, "range_eV": [2.06, 2.32], "filled_percent": 0, "on_the_dopant_percent": 9, "on_its_neighbours_percent": 45, "can_hold_electrons": 1}, {"spin": "minority", "mean_eV": 3.01, "range_eV": [2.9, 3.19], "filled_percent": 0, "on_the_dopant_percent": 9, "on_its_neighbours_percent": 49, "can_hold_electrons": 1}], "energies_looked_at_eV": [-1.0, 6.7], "notes": ["The cell's own gap is narrower than that between these edges, since other states lie between them."]}, "r²SCAN, a meta-GGA": {"k_mesh": "3×3×3, through Γ", "spin": "It was started with a moment, and the array's moments are all parallel. An edge's level is the two spins' mean.", "outcome": "It gives no free carriers.", "moment_bohr_magnetons": {"cell": 2.0, "in_the_dopant's_sphere": 0.13, "in_its_neighbours'": 0.79}, "undoped_gap_eV": 2.605, "gap_change_eV": 0.002, "conduction_edge": {"shift_eV": 0.042, "weight_kept_percent": 79, "on_the_dopant_percent": 0.5, "split_in_the_minority_spin_between": [{"shift_eV": -0.009, "weight_percent": 26}, {"shift_eV": 0.077, "weight_percent": 52}], "minority_spin_over_majority_eV": 0.011}, "valence_edge": {"shift_eV": 0.041, "weight_kept_percent": 86, "on_the_dopant_percent": 4.7, "split_in_the_minority_spin_between": [{"shift_eV": -0.343, "weight_percent": 9}, {"shift_eV": 0.011, "weight_percent": 43}, {"shift_eV": 0.123, "weight_percent": 38}], "minority_spin_over_majority_eV": 0.03}, "gap_between_the_cell's_filled_and_empty_bands_at_the_k_points_run_eV": 0.892, "conduction_band_at_the_level_that_one_electron_for_each_dopant_would_reach": {"slope_over_the_undoped_band's": 0.98, "at_each_pair_of_k_points": [1.05, 0.92], "with_only_the_seven_nearest_put_down_to_the_array": 0.97, "with_the_array's_own_slowing": 1.01, "weight_kept_percent": 84, "on_the_dopant_percent": 1.4, "mostly_in_its_shell": "p", "on_the_replaced_atom_when_undoped_percent": 1.2}, "scattering_potential_for_electrons_eV_ang3": 31.0, "impurity_bands_in_the_gap": [{"spin": "majority", "mean_eV": 0.4, "range_eV": [0.34, 0.51], "filled_percent": 100, "on_the_dopant_percent": 22, "on_its_neighbours_percent": 41, "can_hold_electrons": 1}, {"spin": "minority", "mean_eV": 1.59, "range_eV": [1.4, 1.73], "filled_percent": 0, "on_the_dopant_percent": 9, "on_its_neighbours_percent": 45, "can_hold_electrons": 1}, {"spin": "minority", "mean_eV": 2.36, "range_eV": [2.29, 2.52], "filled_percent": 0, "on_the_dopant_percent": 10, "on_its_neighbours_percent": 49, "can_hold_electrons": 1}], "energies_looked_at_eV": [-1.0, 6.1], "notes": ["The cell's own gap is narrower than that between these edges, since other states lie between them."]}, "TASK, a meta-GGA made for band gaps": {"k_mesh": "3×3×3, through Γ", "spin": "It was started with a moment, and the array's moments are all parallel. An edge's level is the two spins' mean.", "outcome": "It gives no free carriers.", "moment_bohr_magnetons": {"cell": 2.0, "in_the_dopant's_sphere": 0.14, "in_its_neighbours'": 0.85}, "undoped_gap_eV": 2.955, "gap_change_eV": 0.001, "conduction_edge": {"shift_eV": 0.054, "weight_kept_percent": 84, "on_the_dopant_percent": 0.7, "split_in_the_minority_spin_between": [{"shift_eV": -0.002, "weight_percent": 28}, {"shift_eV": 0.092, "weight_percent": 56}, {"shift_eV": 0.405, "weight_percent": 7}], "minority_spin_over_majority_eV": 0.014}, "valence_edge": {"shift_eV": 0.053, "weight_kept_percent": 85, "on_the_dopant_percent": 5.4, "split_in_the_minority_spin_between": [{"shift_eV": -0.345, "weight_percent": 10}, {"shift_eV": 0.023, "weight_percent": 42}, {"shift_eV": 0.155, "weight_percent": 37}], "minority_spin_over_majority_eV": 0.043}, "gap_between_the_cell's_filled_and_empty_bands_at_the_k_points_run_eV": 1.017, "conduction_band_at_the_level_that_one_electron_for_each_dopant_would_reach": {"slope_over_the_undoped_band's": 0.97, "at_each_pair_of_k_points": [0.99, 0.95], "with_only_the_seven_nearest_put_down_to_the_array": 0.96, "with_the_array's_own_slowing": 1.0, "weight_kept_percent": 86, "on_the_dopant_percent": 1.7, "mostly_in_its_shell": "p", "on_the_replaced_atom_when_undoped_percent": 1.1}, "scattering_potential_for_electrons_eV_ang3": 33.0, "impurity_bands_in_the_gap": [{"spin": "majority", "mean_eV": 0.45, "range_eV": [0.39, 0.56], "filled_percent": 100, "on_the_dopant_percent": 22, "on_its_neighbours_percent": 42, "can_hold_electrons": 1}, {"spin": "minority", "mean_eV": 1.77, "range_eV": [1.58, 1.91], "filled_percent": 0, "on_the_dopant_percent": 9, "on_its_neighbours_percent": 46, "can_hold_electrons": 1}, {"spin": "minority", "mean_eV": 2.52, "range_eV": [2.45, 2.68], "filled_percent": 0, "on_the_dopant_percent": 11, "on_its_neighbours_percent": 50, "can_hold_electrons": 1}], "energies_looked_at_eV": [-1.0, 6.5], "notes": ["The cell's own gap is narrower than that between these edges, since other states lie between them."]}, "LAK, a meta-GGA made for gaps and bonding": {"k_mesh": "3×3×3, through Γ", "spin": "It was started with a moment, and the array's moments are all parallel. An edge's level is the two spins' mean.", "outcome": "It gives no free carriers.", "moment_bohr_magnetons": {"cell": 2.0, "in_the_dopant's_sphere": 0.13, "in_its_neighbours'": 0.81}, "undoped_gap_eV": 3.008, "gap_change_eV": -0.012, "conduction_edge": {"shift_eV": 0.04, "weight_kept_percent": 80, "on_the_dopant_percent": 0.5, "split_in_the_minority_spin_between": [{"shift_eV": -0.013, "weight_percent": 26}, {"shift_eV": 0.076, "weight_percent": 54}], "minority_spin_over_majority_eV": 0.013}, "valence_edge": {"shift_eV": 0.052, "weight_kept_percent": 73, "on_the_dopant_percent": 5.8, "split_in_the_majority_spin_between": [{"shift_eV": -0.039, "weight_percent": 19}, {"shift_eV": 0.016, "weight_percent": 27}, {"shift_eV": 0.074, "weight_percent": 43}], "minority_spin_over_majority_eV": 0.014}, "gap_between_the_cell's_filled_and_empty_bands_at_the_k_points_run_eV": 1.158, "conduction_band_at_the_level_that_one_electron_for_each_dopant_would_reach": {"slope_over_the_undoped_band's": 0.97, "at_each_pair_of_k_points": [1.04, 0.93], "with_only_the_seven_nearest_put_down_to_the_array": 0.97, "with_the_array's_own_slowing": 1.01, "weight_kept_percent": 83, "on_the_dopant_percent": 1.6, "mostly_in_its_shell": "p", "on_the_replaced_atom_when_undoped_percent": 1.2}, "scattering_potential_for_electrons_eV_ang3": 32.0, "impurity_bands_in_the_gap": [{"spin": "majority", "mean_eV": 0.06, "range_eV": [-0.07, 0.16], "filled_percent": 100, "on_the_dopant_percent": 14, "on_its_neighbours_percent": 38, "can_hold_electrons": 1}, {"spin": "majority", "mean_eV": 0.49, "range_eV": [0.43, 0.6], "filled_percent": 100, "on_the_dopant_percent": 23, "on_its_neighbours_percent": 43, "can_hold_electrons": 1}, {"spin": "minority", "mean_eV": 1.94, "range_eV": [1.76, 2.06], "filled_percent": 0, "on_the_dopant_percent": 9, "on_its_neighbours_percent": 46, "can_hold_electrons": 1}, {"spin": "minority", "mean_eV": 2.73, "range_eV": [2.66, 2.88], "filled_percent": 0, "on_the_dopant_percent": 10, "on_its_neighbours_percent": 50, "can_hold_electrons": 1}], "energies_looked_at_eV": [-1.0, 6.5], "notes": ["The cell's own gap is narrower than that between these edges, since other states lie between them."]}, "agreement": "The methods agree on the number of free carriers. At the undoped lattice the gap widens in HSE06, and changes by no more than 0.01 eV in r²SCAN and TASK, and narrows in LAK."}, "run_times": ["PBEsol relaxation of a doped cell in VASP, 12 runs (72 atoms): 322 to 1,408 s each on 8 vCPUs (AMD EPYC, Intel Xeon).", "r²SCAN relaxation of a doped cell in VASP, 9 runs (72 to 128 atoms): 967 to 4,743 s each on 32 vCPUs (AMD EPYC, Intel Xeon).", "r²SCAN bands of the doped cell in VASP (128 atoms): 2,152 s on 32 vCPUs (Intel Xeon).", "r²SCAN bands of the undoped cell in VASP (128 atoms): 556 s on 32 vCPUs (AMD EPYC).", "TASK bands of the doped cell in VASP (128 atoms): 1,473 s on 32 vCPUs (Intel Xeon).", "TASK bands of the undoped cell in VASP (128 atoms): 659 s on 32 vCPUs (AMD EPYC).", "LAK bands of the doped cell in VASP (128 atoms): 1,925 s on 32 vCPUs (AMD EPYC).", "LAK bands of the undoped cell in VASP (128 atoms): 615 s on 32 vCPUs (AMD EPYC).", "HSE06 bands of the doped cell in VASP (128 atoms): 12,517 s on 32 vCPUs (Intel Xeon).", "HSE06 bands of the undoped cell in VASP (128 atoms): 5,577 s on 32 vCPUs (AMD EPYC).", "r²SCAN stress of the doped cell in VASP (128 atoms): 2,264 s on 32 vCPUs (AMD EPYC).", "r²SCAN stress of the undoped cell in VASP (128 atoms): 733 s on 32 vCPUs (AMD EPYC)."]}